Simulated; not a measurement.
{"material": "amorphous Zr₉₃Hf₇ oxide", "nominal_atomic_percent": {"Hf": 2.33, "O": 66.67, "Zr": 31.0}, "how_its_cells_were_made": "The learned potential PET-MAD-S 1.6 cooled 6 melts of about 100 atoms (starting temperature 3700 to 4400 K) at 81 to 97 K/ps, with its pressure corrected to DFT's, to 45% of their starting temperature, and then to 300 K in a few ps. VASP, in r²SCAN+rVV10 without spin, then relaxed each glass's atoms and volume at 0 K. Springs kept the hot anions from pairing. So fast a quench leaves more disorder than a real glass has, and the composition may really crystallise or unmix.", "cell": "Number 5 of 6. One cell's values scatter about the glass's.", "atoms_in_the_cell": {"Hf": 3, "O": 68, "Zr": 31}, "structure": {"method": "A learned potential's quench, last relaxed in r²SCAN+rVV10 by our DFT code.", "cubic_cell_side_angstrom": 10.867, "positions_angstrom": {"Hf": [[2.11, 3.12, 5.18], [1.58, 7.82, 8.09], [9.5, 3.77, 4.7]], "O": [[1.14, 0.01, 3.83], [8.2, 8.43, 6.44], [2.92, 9.13, 2.02], [9.76, 3.47, 6.92], [4.1, 6.93, 3.52], [5.89, 1.33, 1.85], [7.14, 6.91, 4.01], [1.08, 9.91, 7.64], [9.49, 4.68, 0.93], [7.56, 3.63, 5.81], [3.59, 3.85, 9.8], [1.46, 1.27, 6.1], [5.38, 4.51, 3.68], [9.46, 5.31, 8.8], [3.29, 1.36, 10.22], [9.31, 0.39, 7.49], [6.5, 10.53, 6.01], [0.72, 1.72, 1.12], [5.67, 9.68, 3.33], [1.56, 8.03, 4.66], [7.0, 1.94, 7.62], [7.82, 9.51, 0.9], [2.69, 5.04, 4.62], [7.23, 5.72, 7.08], [1.0, 7.09, 0.7], [5.77, 8.83, 8.43], [6.09, 2.0, 4.23], [3.52, 2.44, 4.1], [8.89, 2.68, 9.39], [1.41, 3.73, 7.15], [2.1, 6.21, 6.84], [6.14, 3.84, 9.22], [10.54, 9.69, 5.6], [1.23, 5.98, 9.02], [7.98, 4.46, 3.48], [0.75, 1.36, 9.07], [4.88, 8.88, 0.3], [9.18, 7.32, 0.45], [6.64, 7.34, 1.43], [9.36, 1.66, 5.02], [4.69, 5.61, 6.39], [8.38, 9.51, 9.28], [6.6, 6.6, 9.69], [3.05, 8.61, 6.71], [0.67, 3.85, 10.52], [5.42, 7.99, 5.87], [1.18, 9.94, 0.04], [10.75, 7.44, 6.91], [3.9, 0.3, 8.02], [7.89, 0.05, 3.75], [8.39, 2.33, 1.85], [3.15, 1.12, 1.96], [9.14, 0.62, 0.02], [3.92, 6.39, 0.99], [2.02, 4.2, 1.99], [9.98, 5.55, 5.51], [10.27, 10.21, 2.01], [6.85, 4.79, 1.04], [2.8, 8.75, 9.38], [4.04, 3.0, 7.31], [10.67, 8.34, 9.27], [6.23, 0.82, 9.91], [4.55, 3.72, 1.31], [3.75, 10.58, 5.1], [4.22, 6.19, 8.94], [9.07, 8.74, 3.88], [9.98, 6.42, 3.08], [0.45, 3.28, 4.21]], "Zr": [[6.67, 8.48, 10.39], [5.03, 8.19, 2.22], [9.94, 2.7, 0.35], [10.86, 5.29, 7.36], [2.2, 10.83, 9.25], [9.65, 9.15, 7.57], [4.83, 9.82, 6.85], [5.76, 6.89, 7.79], [6.55, 5.31, 5.08], [10.45, 7.44, 4.69], [1.55, 10.81, 1.86], [8.02, 0.78, 9.14], [6.46, 3.3, 2.35], [1.8, 10.05, 5.61], [3.21, 4.69, 7.92], [7.85, 3.94, 8.01], [2.37, 2.93, 0.56], [8.3, 6.14, 2.0], [7.37, 1.47, 5.59], [5.23, 5.13, 10.62], [9.84, 9.25, 0.13], [10.86, 1.77, 7.34], [7.2, 8.88, 4.73], [4.8, 2.07, 8.98], [4.49, 0.83, 3.46], [2.67, 8.02, 0.38], [10.64, 5.85, 10.56], [3.32, 6.96, 5.35], [3.6, 5.02, 2.73], [9.93, 10.67, 3.98], [7.65, 0.43, 1.72]]}}, "density": {"method": "The volume that VASP's r²SCAN+rVV10 gave after the learned potential's quench.", "known_error": "It was 4% from the measured density (root mean square) in 45 oxide glasses and dense films.", "g_per_cm3": 5.76}, "thermal_conductivity": {"method": "Calculated by the harmonic theory of Allen and Feldman, in r²SCAN+rVV10 without spin, by our plane-wave PAW DFT code. That relaxed the cell's atoms again at its volume, to 0.003 eV/Å, and found its force constants by perturbation theory, at 500 eV and Γ. They were interpolated to 4×4×4 wavevectors, with the long-ranged forces of the Born charges. A mode's diffusivity sums its couplings to the others by the heat flux, and we gave that sum's delta function a Gaussian's standard deviation of 1.1 meV, which is four spacings of the lower half of the modes. The modes have Bose–Einstein statistics, and the structure is frozen at every temperature. Anharmonicity, the long free paths of sound waves, any electrons' heat and a film's interfaces are left out.", "known_error": "It usually reads low, and it failed its check on films. For about 55 bulk oxide glasses at room temperature, it gave a median 0.8 of the measured value, and 0.65 to 1.1 for eight in ten. About a quarter of those were measured as diffusivities, which we multiplied by our own heat capacities. For 19 oxide and nitride films the median was 0.8 too, but that range was 0.5 to 1.6, and it predicted the changes between one laboratory's films no better than assuming none. In–Zn and In–Ga–Zn oxides read 0.45 to 0.75, and no oxide of Hf or Zr could be checked. Other temperatures are nearly unchecked, and the cold values can be much lower still, as Si₃N₄'s was at 100 K.", "at_300_k_w_per_m_k": 0.981, "along_x_y_and_z_at_300_k_w_per_m_k": [0.998, 0.991, 0.953], "by_temperature_w_per_m_k": {"100 K": 0.469, "150 K": 0.665, "200 K": 0.809, "250 K": 0.91, "300 K": 0.981, "400 K": 1.07, "500 K": 1.12, "600 K": 1.15}}, "dielectric_response": {"method": "Perturbation theory in r²SCAN+rVV10 by our DFT code, on a shifted 2×2×2 mesh, with the ions' part from the harmonic modes at Γ. One soft mode can dominate that part in a cell.", "known_error": "These weren't themselves checked against measurements. In 356 oxide cells both constants were a median 2% above those of a method in VASP, whose static constant erred by about 25% against measured oxides. That one was 1.6 to 1.8 times too high for five of nine films with much La or Zr, and only 0.4 to 0.6 of the four highest measured constants, those of Nb₂O₅, SrTa₂O₆, LaLuO₃ and a bismuth borate.", "electronic_dielectric_constant": 4.63, "static_dielectric_constant": 31.4, "mean_born_charges_e": {"Hf": 4.99, "O": -2.55, "Zr": 5.12}}, "run_times": ["r²SCAN+rVV10 relaxation, perturbation theory with a field and Allen–Feldman sums in our DFT code (102 atoms): 749 s on 16 vCPUs (AMD EPYC)."]}